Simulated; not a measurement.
{"material": "amorphous SiO₂/largely crystalline HfO₂ with an oxide layer of 50% Ba and 50% Pa", "family": "dipole layers between amorphous silica and largely crystalline hafnia", "design": {"dopant": "Ba", "codopant": "Pa", "share": 50}, "added_cations_1e14_per_cm2": {"Ba": 3.63, "Pa": 3.63}, "method": "Learned potentials made this structure. NEP89 quenched the two films, and PET-MAD relaxed them, and then, with every mass set to 25 u, melted the middle of the stack at 5000 K, held it at 3200 K for 4.5 ps, cooled it to 1400 K in 9 ps and then to 100 K, and relaxed it. r²SCAN at 500 eV (PAW, Γ point, dipole correction) then relaxed it for up to 12 steps, towards 0.12 eV/Å. Atoms tagged 0 stayed where the potentials put them, and those tagged 2 moved as one body. The undoped stacks' and crystalline oxides' values were calculated beforehand in the DFT code, with the same PAW files. A threshold shift is the vacuum step of a blank, which is the same stack with a layer of HfO₂, less this stack's.", "check_against_measurements": "This method missed its check: for six elements, differences between mean shifts were 0.32 V off, where 0.25 was allowed and predicting no change gives 0.44. That supports a large change's direction, and not its size. The other quantities are unchecked. No measured shift was compared for Ba. No measured shift was compared for Pa.", "limits": "There is no silicon channel, gate metal or fixed charge, and the layer was put at the interface by hand. The potentials have no explicit long-range electrostatics. PET-MAD's energies favour large dipoles more than r²SCAN's do, so it probably exaggerates differences between layers. The slab's free faces can set its gap. The melt's height is fixed by an assumed volume for each oxide, which the added thickness mostly repeats.", "note": "This is one small glass. Its step scatters from glass to glass by 0.6 to 1.2 V, depending on the layer, so only the mean of many is a prediction. A state's shares are as the DFT code divides it among the atoms, and another division would give other shares.", "zero_of_the_shifts": "The blank only adds HfO₂ to HfO₂, which should shift nothing, yet its vacuum step lies 0.26 ± 0.05 V from that of the stack with no layer, for an unknown cause. So the zero of these shifts is unsure by about that much, and those from the blank were mostly more negative than the measured ones.", "threshold_shift_of_all_cells_V": {"mean": -0.665, "standard_error": 0.073, "cells": 128, "mean_from_the_stack_with_no_layer": -0.401}, "r2SCAN": {"vacuum_step_hafnia_less_silica_eV": -0.94, "slab_gap_eV": 2.66, "highest_filled_state_shares": {"Si": 0.04, "O": 0.94, "Hf": 0.0, "Ba": 0.02, "Pa": 0.0}, "lowest_empty_state_shares": {"Si": 0.0, "O": 0.1, "Hf": 0.0, "Ba": 0.0, "Pa": 0.9}, "threshold_shift_V": -0.301, "largest_force_left_eV_per_angstrom": 0.1, "dopants": {"Ba": {"effective_coordination_number": 6.04, "oxygen_bond_angstrom": 2.749, "share_of_its_oxygens_on_Si": 0.57, "share_of_its_oxygens_on_Hf": 0.7}, "Pa": {"effective_coordination_number": 5.48, "oxygen_bond_angstrom": 2.17, "share_of_its_oxygens_on_Si": 0.59, "share_of_its_oxygens_on_Hf": 0.41}}, "Si_O_Si_bridges": 35, "oxygens_on_one_Si": 26, "O_O_bonds": 0}, "structure_from_the_learned_potentials": {"cell_angstrom": [10.5, 10.5, 30.0], "elements": "Si Si O O O O Si Si O Si Si Si O O Si O O O O O Si Si Si O Si Si O O Si Si O Si O O O O O Si Si O O O O O O O O O O O Si O Si O O O Si O O O Si O O O O O O O O Si Si O O O O O Hf Hf Hf O O O Hf O O O O O Hf O Hf O Hf O O O O Hf O O Hf O Hf Hf Hf O O Hf Hf O Hf O O O O O Hf O O O O O Hf Hf Hf O Hf O Hf O O O O O O Hf O O O O O Hf O Hf Ba O Ba O O O O Ba Pa Pa O Pa O O O O O O O Ba Pa O", "tags": "1110111010001000001010101001111100010000111001100100101001011110011001011121111112121222212121211222122211121122221211122121211222111122222211211111111111111111111111", "positions_angstrom": [[7.532, 3.559, 15.566], [8.35, 0.813, 9.344], [1.692, 5.628, 9.61], [2.651, 1.291, 7.352], [8.193, 1.455, 12.972], [3.842, 10.118, 14.849], [4.62, 6.795, 11.069], [8.625, 1.405, 6.242], [7.418, 4.93, 11.71], [2.862, 2.906, 7.282], [1.826, 6.92, 8.635], [10.411, 3.842, 6.192], [9.02, 3.191, 14.967], [6.499, 3.457, 7.516], [7.624, 4.631, 7.56], [4.256, 3.054, 6.361], [7.015, 5.874, 6.736], [8.949, 10.359, 5.82], [5.312, 6.894, 12.503], [7.37, 8.236, 5.694], [0.333, 0.331, 11.08], [3.783, 0.12, 7.389], [2.782, 4.49, 10.084], [3.461, 9.398, 6.358], [4.916, 0.792, 14.372], [7.291, 8.768, 8.9], [8.755, 1.414, 7.885], [2.704, 2.326, 17.414], [7.388, 9.669, 15.444], [6.641, 4.983, 10.27], [0.163, 1.95, 11.335], [3.528, 2.368, 18.775], [2.096, 7.242, 5.489], [6.136, 8.044, 8.01], [7.091, 1.838, 5.756], [8.601, 2.709, 20.742], [9.135, 4.276, 7.105], [0.604, 6.722, 5.976], [6.324, 7.329, 6.546], [3.176, 3.6, 8.741], [0.079, 4.394, 12.559], [1.887, 10.393, 10.698], [7.861, 1.956, 10.366], [7.843, 4.937, 9.123], [9.776, 2.42, 5.61], [7.689, 8.043, 10.256], [1.566, 8.297, 9.417], [1.421, 3.504, 6.775], [3.222, 7.095, 7.812], [5.714, 3.633, 10.442], [3.409, 7.758, 6.334], [8.639, 8.682, 7.941], [0.829, 4.993, 17.18], [4.869, 7.239, 5.825], [3.782, 8.179, 10.732], [10.0, 7.893, 5.711], [8.78, 8.806, 6.292], [10.5, 10.166, 12.521], [7.026, 10.352, 9.148], [6.847, 8.246, 14.876], [0.975, 3.109, 12.148], [5.711, 6.273, 9.97], [2.218, 3.457, 11.182], [5.224, 0.85, 7.165], [3.758, 9.966, 8.85], [5.017, 6.141, 15.204], [3.674, 5.454, 11.045], [0.204, 5.249, 5.356], [0.657, 6.54, 7.594], [2.805, 9.256, 9.966], [5.748, 2.313, 6.644], [9.696, 0.048, 9.95], [3.103, 1.066, 19.732], [3.826, 6.002, 20.722], [7.904, 2.468, 24.639], [0.975, 9.563, 20.892], [7.202, 2.618, 18.81], [5.126, 4.414, 20.565], [5.062, 7.725, 20.475], [6.272, 6.032, 21.065], [4.148, 2.007, 15.148], [2.654, 5.973, 24.633], [10.112, 7.805, 20.434], [10.345, 2.471, 24.582], [6.307, 4.517, 18.915], [7.906, 5.967, 24.634], [2.647, 9.472, 24.636], [10.299, 7.724, 22.625], [9.05, 7.72, 24.212], [0.992, 5.909, 20.968], [6.463, 9.468, 23.112], [3.409, 3.837, 19.503], [9.051, 0.717, 24.214], [9.018, 5.988, 20.299], [7.576, 4.215, 22.822], [8.902, 9.992, 14.979], [8.162, 0.83, 19.099], [3.797, 0.719, 24.212], [5.049, 0.718, 22.627], [7.578, 0.716, 22.826], [2.429, 9.415, 19.468], [5.05, 7.717, 22.625], [3.797, 7.721, 24.209], [3.8, 4.22, 24.213], [9.589, 0.99, 20.717], [5.468, 9.904, 18.833], [2.507, 9.875, 17.457], [1.214, 5.973, 23.106], [7.468, 9.358, 19.024], [8.819, 3.97, 18.614], [6.464, 5.967, 23.111], [7.577, 7.719, 22.824], [5.049, 4.218, 22.629], [10.301, 0.719, 22.626], [1.115, 7.755, 19.083], [10.346, 5.972, 24.579], [2.325, 6.016, 19.374], [6.427, 7.434, 18.853], [3.801, 9.392, 20.915], [2.327, 7.723, 22.818], [2.329, 0.722, 22.82], [3.586, 7.721, 18.997], [6.463, 2.465, 23.112], [2.673, 0.83, 16.083], [1.211, 9.472, 23.106], [0.626, 2.358, 20.814], [5.023, 0.528, 20.423], [10.341, 9.472, 24.581], [1.214, 2.471, 23.108], [2.652, 2.472, 24.638], [5.983, 2.453, 20.94], [7.174, 2.608, 16.806], [8.991, 7.894, 18.572], [0.802, 4.549, 18.774], [5.088, 9.468, 24.579], [9.051, 4.216, 24.209], [5.094, 2.468, 24.586], [5.096, 5.972, 24.585], [7.899, 9.468, 24.644], [2.328, 4.221, 22.822], [2.228, 5.867, 17.278], [10.079, 4.154, 20.419], [10.3, 4.217, 22.623], [10.218, 5.09, 14.499], [4.697, 8.286, 16.68], [5.134, 2.027, 18.685], [9.501, 6.77, 11.112], [9.991, 5.884, 16.82], [6.35, 0.336, 15.005], [1.348, 2.4, 13.559], [0.851, 0.464, 15.474], [0.375, 8.281, 16.208], [6.661, 6.215, 14.094], [6.721, 2.594, 12.041], [5.196, 1.236, 12.828], [7.978, 5.931, 18.329], [0.899, 3.978, 15.94], [6.385, 9.424, 21.012], [7.401, 9.481, 17.031], [6.566, 3.703, 14.213], [7.515, 5.149, 16.098], [1.085, 6.393, 14.512], [8.962, 9.467, 20.583], [3.206, 4.43, 14.816], [9.948, 1.162, 14.067], [8.746, 6.298, 13.752]]}, "structure_after_r2SCAN": {"cell_angstrom": [10.5, 10.5, 30.0], "elements": "Si Si O O O O Si Si O Si Si Si O O Si O O O O O Si Si Si O Si Si O O Si Si O Si O O O O O Si Si O O O O O O O O O O O Si O Si O O O Si O O O Si O O O O O O O O Si Si O O O O O Hf Hf Hf O O O Hf O O O O O Hf O Hf O Hf O O O O Hf O O Hf O Hf Hf Hf O O Hf Hf O Hf O O O O O Hf O O O O O Hf Hf Hf O Hf O Hf O O O O O O Hf O O O O O Hf O Hf Ba O Ba O O O O Ba Pa Pa O Pa O O O O O O O Ba Pa O", "tags": "1110111010001000001010101001111100010000111001100100101001011110011001011121111112121222212121211222122211121122221211122121211222111122222211211111111111111111111111", "positions_angstrom": [[7.662, 3.534, 15.47], [8.362, 0.794, 9.324], [1.671, 5.62, 9.598], [2.651, 1.291, 7.352], [8.284, 1.507, 12.928], [3.937, 10.074, 14.671], [4.62, 6.823, 11.048], [8.625, 1.405, 6.242], [7.456, 5.073, 11.72], [2.862, 2.906, 7.282], [1.826, 6.92, 8.635], [10.411, 3.842, 6.192], [9.146, 3.188, 14.852], [6.499, 3.457, 7.516], [7.624, 4.631, 7.56], [4.256, 3.054, 6.361], [7.015, 5.874, 6.736], [8.949, 10.359, 5.82], [5.28, 6.874, 12.493], [7.37, 8.236, 5.694], [0.354, 0.366, 10.999], [3.783, 0.12, 7.389], [2.788, 4.506, 10.061], [3.461, 9.398, 6.358], [5.024, 0.744, 14.251], [7.291, 8.768, 8.9], [8.755, 1.414, 7.885], [2.846, 2.245, 17.262], [7.494, 9.597, 15.257], [6.674, 5.059, 10.282], [0.207, 1.993, 11.131], [3.705, 2.274, 18.6], [2.096, 7.242, 5.489], [6.136, 8.044, 8.01], [7.091, 1.838, 5.756], [8.846, 2.511, 20.53], [9.135, 4.276, 7.105], [0.604, 6.722, 5.976], [6.324, 7.329, 6.546], [3.176, 3.6, 8.741], [0.087, 4.396, 12.413], [1.903, 10.419, 10.65], [7.908, 1.969, 10.321], [7.843, 4.937, 9.123], [9.776, 2.42, 5.61], [7.693, 8.051, 10.258], [1.569, 8.293, 9.424], [1.421, 3.504, 6.775], [3.222, 7.095, 7.812], [5.786, 3.692, 10.506], [3.409, 7.758, 6.334], [8.639, 8.682, 7.941], [1.012, 4.877, 17.022], [4.869, 7.239, 5.825], [3.784, 8.208, 10.74], [10.0, 7.893, 5.711], [8.78, 8.806, 6.292], [10.545, 10.24, 12.452], [7.026, 10.352, 9.148], [6.926, 8.238, 14.584], [0.979, 3.107, 12.027], [5.714, 6.313, 9.946], [2.293, 3.466, 11.175], [5.224, 0.85, 7.165], [3.758, 9.966, 8.85], [5.234, 6.083, 15.149], [3.667, 5.496, 10.99], [0.204, 5.249, 5.356], [0.657, 6.54, 7.594], [2.81, 9.263, 9.957], [5.748, 2.313, 6.644], [9.702, 0.011, 9.904], [3.287, 0.964, 19.544], [4.032, 5.899, 20.52], [8.101, 2.361, 24.429], [1.122, 9.533, 20.645], [7.43, 2.478, 18.679], [5.321, 4.303, 20.363], [5.249, 7.615, 20.274], [6.478, 5.915, 20.845], [4.258, 1.967, 15.006], [2.851, 5.866, 24.422], [10.296, 7.681, 20.234], [10.542, 2.364, 24.372], [6.523, 4.386, 18.733], [8.103, 5.86, 24.424], [2.844, 9.365, 24.426], [10.496, 7.617, 22.415], [9.247, 7.613, 24.001], [1.199, 5.816, 20.769], [6.66, 9.361, 22.901], [3.593, 3.742, 19.328], [9.248, 0.61, 24.004], [9.228, 5.866, 20.108], [7.774, 4.108, 22.612], [9.002, 9.936, 14.793], [8.455, 0.686, 18.824], [3.994, 0.612, 24.002], [5.247, 0.611, 22.417], [7.776, 0.609, 22.616], [2.615, 9.314, 19.268], [5.247, 7.61, 22.415], [3.995, 7.614, 23.999], [3.997, 4.113, 24.003], [9.876, 0.8, 20.48], [5.683, 9.859, 18.62], [2.666, 9.801, 17.273], [1.411, 5.866, 22.896], [7.667, 9.255, 18.84], [9.003, 3.863, 18.465], [6.661, 5.86, 22.9], [7.775, 7.612, 22.614], [5.247, 4.111, 22.418], [10.498, 0.612, 22.416], [1.309, 7.656, 18.895], [10.544, 5.865, 24.369], [2.525, 5.906, 19.193], [6.611, 7.34, 18.666], [3.986, 9.289, 20.706], [2.525, 7.616, 22.607], [2.526, 0.615, 22.61], [3.774, 7.624, 18.799], [6.66, 2.358, 22.902], [2.769, 0.771, 15.927], [1.408, 9.366, 22.896], [0.87, 2.263, 20.635], [5.2, 0.429, 20.228], [10.539, 9.366, 24.371], [1.411, 2.364, 22.898], [2.85, 2.365, 24.427], [6.226, 2.341, 20.724], [7.338, 2.522, 16.662], [9.178, 7.785, 18.406], [0.997, 4.428, 18.6], [5.286, 9.361, 24.369], [9.248, 4.11, 23.999], [5.292, 2.361, 24.375], [5.293, 5.865, 24.375], [8.096, 9.361, 24.434], [2.526, 4.114, 22.612], [2.413, 5.744, 17.098], [10.278, 3.996, 20.237], [10.497, 4.11, 22.413], [10.357, 5.059, 14.392], [4.854, 8.254, 16.516], [5.31, 1.948, 18.509], [9.606, 6.876, 11.124], [10.17, 5.774, 16.676], [6.446, 0.293, 14.925], [1.33, 2.374, 13.429], [0.912, 0.425, 15.415], [0.467, 8.213, 16.095], [6.786, 6.187, 13.929], [6.834, 2.6, 12.011], [5.344, 1.202, 12.722], [8.144, 5.814, 18.2], [1.056, 3.876, 15.773], [6.565, 9.316, 20.794], [7.569, 9.295, 16.823], [6.686, 3.681, 14.118], [7.656, 5.101, 16.006], [1.268, 6.308, 14.35], [9.127, 9.333, 20.428], [3.372, 4.43, 14.693], [10.027, 1.161, 14.046], [8.905, 6.338, 13.772]]}, "run_times": ["melt and quench of 2 cells with the learned potential PET-MAD, 64 runs (166 atoms): 2,533 to 7,048 s each on 4 vCPUs (AMD EPYC, Intel Xeon).", "r²SCAN relaxation, 128 runs (166 atoms): 292 to 1,799 s each on 16 vCPUs (AMD EPYC, Intel Xeon).", "HSE06 single point, 4 runs (166 atoms): 450 to 884 s each on 16 vCPUs (AMD EPYC, Intel Xeon)."]}